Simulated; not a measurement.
{"formula": "Sr3Al2SnO9", "space_group": "P-3m1", "property": "relaxed structure and formation energy", "method": {"name": "r²SCAN", "program": "dft", "known_error": "On oxides and halides in our tests, it missed measured formation enthalpies by 0.07 eV per atom and volumes by 1% on average. Its competing phases and elements may have used any of our builds. Put on one zero, their energies agreed within 0.13 meV per atom in nine of ten, but about one magnetic run in fifty ended in another state."}, "notes": ["A learned potential took the relaxation's first steps, and DFT finished it. No distortion of lower symmetry was looked for, except any that an order of spins or orbitals brings, so the crystal may be unstable against one.", "The values with spin–orbit coupling rest on a further run, with no atom moved and the spins started along c. All the others leave it out.", "The hull is built from a list of measured and predicted phases of these elements, in the same method. Most of those were relaxed by a learned potential and then loosely by DFT, which in a few left the potential's cell as it was.", "The states at the Fermi level are averaged over about 0.1 eV.", "A label such as Sr1 counts that element's sites, in the structure's order.", "The formation energy is relative to fcc Sr (ferromagnetic in r²SCAN, unlike the real metal; the moments lower that metal by about 8 meV per Sr atom), fcc Al, grey Sn and O₂ molecules.", "Our list of phases has no other structure of this formula, so none was compared.", "r²SCAN can give a metal moments that are too large, or that the real one lacks, and can choose the wrong order."], "caution": "Some of these results are doubtful; see the notes after them.", "values": {"formation_energy_eV_per_atom": -2.708, "energy_above_hull_meV_per_atom": 90, "cohesive_energy_eV_per_atom": 5.47, "band_gap_eV": 0.0, "states_at_fermi_level_per_eV_per_atom": 0.38, "unenhanced_sommerfeld_coefficient_mJ_per_K2_per_mol_of_atoms": 0.9, "density_g_per_cm3": 5.45, "volume_Å3_per_atom": 11.77, "magnetic_order": "ferromagnetic", "kind_of_order_is_decided_in_this_method": true, "net_moment_μB_per_formula_unit": 2.0, "formation_energy_with_spin_orbit_eV_per_atom": -2.707, "band_gap_with_spin_orbit_eV": 0.0, "states_at_fermi_level_with_spin_orbit_per_eV_per_atom": 0.39, "dimensions_of_bonding": 3, "is_polar": false, "nearest_neighbours_Å": {"Al–O": 1.88, "Sn–O": 2.03, "Sr–O": 2.73}, "neighbours": {"Sr1": "12 O (6 at 2.73 and 6 at 2.75 Å) [SrO₁₂ cuboctahedron]", "Sr2": "12 O (3 at 2.73, 6 at 2.75 and 3 at 2.80 Å) [SrO₁₂ cuboctahedron]", "Al": "6 O (3 at 1.88 and 3 at 1.93 Å) [AlO₆ octahedron]", "Sn": "6 O at 2.03 Å [SnO₆ octahedron]", "O1": "2 Al at 1.93 Å (180° apart) and 4 Sr (2 at 2.73 and 2 at 2.75 Å)", "O2": "1 Al at 1.88 Å, 1 Sn at 2.03 Å (Al–O–Sn 179°) and 4 Sr (1 at 2.73, 2 at 2.75 and 1 at 2.80 Å)"}, "shortest_distances_of_other_pairs_Å": {"Sr–Al": 3.31, "Sr–Sn": 3.37, "Al–Al": 3.85, "Sr–Sr": 3.87, "Al–Sn": 3.91}, "lowest_mixture_of_other_formulas": [{"formula": "SrAl2O4", "space_group": "P2_1", "share_of_atoms": 0.467, "formation_energy_eV_per_atom": -3.323, "structure_is_from": "the Materials Project"}, {"formula": "SrSnO3", "space_group": "Pnma", "share_of_atoms": 0.333, "formation_energy_eV_per_atom": -2.482, "structure_is_from": "the Materials Project"}, {"formula": "SrO2", "space_group": "C2/c", "share_of_atoms": 0.2, "formation_energy_eV_per_atom": -2.097, "structure_is_from": "OQMD"}], "energy_above_that_mixture_meV_per_atom": 90}, "structure": {"cell": {"a": 5.5, "c": 6.739}, "sites": [["Sr", "1a", 0, 0, 0], ["Sr", "2d", "1/3", "2/3", 0.3286], ["Al", "2d", "1/3", "2/3", 0.8381], ["Sn", "1b", 0, 0, 0.5], ["O", "3e", 0.5, 0, 0], ["O", "6i", 0.1723, 0.8277, 0.6769]], "relaxed_in": "r²SCAN", "before_relaxation": {"source": "a calculated one from the Alexandria database", "space_group": "P-3m1", "cell": {"a": 5.552, "c": 6.824}, "sites": [["Sr", "1a", 0, 0, 0], ["Sr", "2d", "1/3", "2/3", 0.3262], ["Al", "2d", "1/3", "2/3", 0.841], ["Sn", "1b", 0, 0, 0.5], ["O", "3e", 0.5, 0, 0], ["O", "6i", 0.1728, 0.8272, 0.677]]}}, "notes_on_the_results": {"notes": ["Through its 12 O, Sr1 shares faces with 6 Sr, 6 Al and 2 Sn, and corners with 12 Sr. Through its 12 O, Sr2 shares faces with 6 Sr, 5 Al and 3 Sn, and corners with 12 Sr. Through its 6 O, Al shares faces with 8 Sr, and corners with 3 Al (Al–O–Al 180°) and 3 Sn. Through its 6 O, Sn shares faces with 8 Sr, and corners with 6 Al.", "The SrO₂ in the mixture lies 9 meV per atom below a measured form, which is in space group I4/mmm (COD 1010114).", "Its Fermi level lies about 0.6 eV below a gap of about 4.3 eV, with 2 holes between them for every 15 atoms. The crystal's carriers and moments are those of holes in its anions' p bands. A functional without exact exchange spreads such holes too far, and so can a hybrid on the same symmetric structure. A real crystal would probably trap them, on single anions or in bonds between two, and not be a magnetic metal."]}, "run_times": {"relaxation_and_ground_state": ["The learned potential PET-MAD, first guess at the structure, which DFT may not use (15 atoms): 12 s on 4 vCPUs (AMD EPYC).", "r²SCAN single point, 4 runs (15 atoms): from 7 s (135 k-points, light settings) to 12 s (144 k-points, spin-polarised, light settings) on 4 vCPUs (AMD EPYC), summing to 42 s.", "r²SCAN single point, 9 runs (spin-polarised): from 8 s (30 atoms, 72 k-points, light settings) to 24 s (30 atoms, 243 k-points) on 16 vCPUs (AMD EPYC), summing to 2.3 min.", "r²SCAN relaxation (15 atoms, 288 k-points, spin-polarised, 6 steps): 15 s on 16 vCPUs (AMD EPYC).", "r²SCAN single point with band energies, 3 runs (15 atoms, 486 k-points, spin-polarised): from 9 s (bands at 7 k-points) to 20 s (bands at 131 k-points) on 16 vCPUs (AMD EPYC), summing to 41 s.", "r²SCAN single point with density of states (15 atoms, 135 k-points, 1,080-point k-mesh for the density of states, spin-polarised): 8 s on 16 vCPUs (AMD EPYC).", "r²SCAN+SOC single point with density of states (15 atoms, 135 k-points, 1,080-point k-mesh for the density of states): 33 s on 16 vCPUs (AMD EPYC).", "Together these used 66 vCPU-minutes."]}}